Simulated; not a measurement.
{"formula": "CaScGe", "space_group": "P4/nmm", "property": "electric field gradients and quadrupole couplings", "method": {"name": "r²SCAN", "program": "dft", "known_error": "In our tests on 74 crystals, none a known magnet or with a U, 83 quadrupole couplings lay typically 10% from the measured ones, but small ones can be far off, and in four salts with nearly degenerate d orbitals Fe's Mössbauer splittings were mostly 1.6 to 3 times too large."}, "notes": ["The gradients are for atoms at rest. Vzz is the tensor's principal value of largest size. A coupling is the size of eQVzz/h, for the isotope's tabulated quadrupole moment Q (Stone, IAEA, INDC(NDS)-0833, 2021).", "The gradients are those of the magnetic state, whose order, uneven filling of the orbitals or slight distortion can give a site a gradient or an asymmetry that the structure's symmetry forbids. Where it makes a site's atoms differ, the largest is given. An NQR line leaves out the hyperfine field of that order, which would split it.", "The remaining notes are on the crystal's structure and ground state.", "r²SCAN can give a metal moments that are too large, or that the real one lacks, and can choose the wrong order."], "caution": "Some of these results are doubtful; see the notes after them.", "structure": {"origin_choice": 2, "cell": {"a": 4.432, "c": 7.6}, "sites": [["Ca", "2c", 0.25, 0.25, 0.3557], ["Sc", "2a", 0.75, 0.25, 0], ["Ge", "2c", 0.25, 0.25, 0.766]], "relaxed_in": "r²SCAN", "starting_structure": "a calculated one from the Alexandria database"}, "values": {"sites": {"Ca": {"Vzz_1e21_V_per_m2": -1.16, "asymmetry": 0.0, "isotope": "43Ca", "quadrupole_coupling_size_MHz": 1.14, "highest_NQR_line_MHz": 0.245}, "Sc": {"Vzz_1e21_V_per_m2": 0.66, "asymmetry": 0.0, "Vzz_axis": "along c", "isotope": "45Sc", "quadrupole_coupling_size_MHz": 3.53, "highest_NQR_line_MHz": 0.755}, "Ge": {"Vzz_1e21_V_per_m2": 1.48, "asymmetry": 0.0, "isotope": "73Ge", "quadrupole_coupling_size_MHz": 7.03, "highest_NQR_line_MHz": 1.17}}}, "ground_state": {"method": "r²SCAN", "program": "dft", "energy_above_hull_meV_per_atom": 38, "magnetic_order": "ferromagnetic"}, "notes_on_the_results": {"notes": ["At Ca and Ge, a coarser mesh of k-points may change the gradient by up to a quarter, or by 0.04 × 10²¹ V/m² where it is small."]}, "run_times": {"this_property": ["r²SCAN single point with electric field gradients, 2 runs (6 atoms, spin-polarised): 18 s (1,176 k-points) and 30 s (2,700 k-points) on 16 vCPUs (AMD EPYC)."]}}